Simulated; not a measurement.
{"formula": "W2CrMn5B2", "space_group": "P4/mbm", "property": "orbital make-up of the electronic states", "method": {"name": "r²SCAN, with Löwdin's projections of the states", "program": "our DFT code", "known_error": "In our tests on 61 crystals, our DFT code and VASP agreed within 0.05 eV on a centre and 1 point on a share nine times in ten, but another choice of orbitals often changes a share by 10 to 60% of itself, and typically moves a centre by 0.1 eV, or by 0.3 for an early metal's d and 0.7 for a metal's p."}, "notes": ["Our DFT code projects the states on free atoms' orbitals, made orthogonal by Löwdin's method, and our own script averages over energy, so counts and shares are approximate.", "A shell's centre is the mean energy of the middle 80% of its filled states, over all its element's atoms, and its marks are the means around their 10% and 90% points. Its count includes its share of the bonds, so a formally empty shell has one too.", "Energies are from the Fermi level, and states are counted down to −12 eV, or −17 for W 5d, Cr 3d and B 2p. A shell may have gaps between its marks, so its centre is a mean and needn't be a level. Weight in a distant band can pull a mark far out, and the centre too.", "Densities of states are of both spins, and are converged to about 5%, except beside narrow peaks and in dips. Those at the Fermi level are averaged over about 0.1 eV, so beside a steep edge they take in its tail.", "The rest of the states lies in shells that aren't named, such as most elements' outer s, or in no orbital, as between the atoms. Most metals' empty p shells aren't projected on, so their neighbours' counts and shares take in part of that weight.", "These states are calculated without spin–orbit coupling, which would split W 5d.", "The remaining notes are on the crystal's structure and ground state.", "r²SCAN puts the magnetic metals Cr, Fe and Co too low in energy beside many of their compounds, so one that has been made can seem unstable, most of all where that element is among its competing phases.", "r²SCAN can give a metal moments that are too large, or that the real one lacks, and can choose the wrong order."], "caution": "The crystal's structure or ground state is in some doubt; see the notes after the results.", "values": {"filled_shells": {"W 5d": {"electrons_per_atom": 5.0, "centre_eV": -3.0, "lower_mark_eV": -5.7, "upper_mark_eV": -0.8}, "Cr 3d": {"electrons_per_atom": 5.1, "centre_eV": -2.68, "lower_mark_eV": -4.3, "upper_mark_eV": -1.0}, "Mn 3d": {"electrons_per_atom": 5.8, "centre_eV": -2.58, "lower_mark_eV": -4.9, "upper_mark_eV": -0.7}, "B 2p": {"electrons_per_atom": 2.8, "centre_eV": -4.21, "lower_mark_eV": -6.6, "upper_mark_eV": -1.3}}, "states_at_the_fermi_level_per_eV_per_atom": 0.57, "mean_states_per_eV_per_atom_in_ranges_from_the_fermi_level": {"−1.5 to 0 eV": 0.83, "−0.3 to 0 eV": 0.69, "0 to 0.3 eV": 0.48, "0 to 1.5 eV": 0.83}, "shares_at_the_fermi_level_percent": {"Mn 3d": 58, "W 5d": 20, "Cr 3d": 9, "B 2p": 6, "the rest": 7}, "states_at_the_fermi_level_per_eV_per_atom_of_its_element": {"W 5d": 0.58, "Cr 3d": 0.49, "Mn 3d": 0.67, "B 2p": 0.18}}, "structure": {"cell": {"a": 8.478, "c": 3.116}, "sites": [["W", "4g", 0.173, 0.673, 0], ["Cr", "2a", 0, 0, 0], ["Mn", "2c", 0, 0.5, 0.5], ["Mn", "8j", 0.0669, 0.213, 0.5], ["B", "4g", 0.3811, 0.8811, 0]], "relaxed_in": "r²SCAN", "starting_structure": "a calculated one from the Alexandria database"}, "ground_state": {"method": "r²SCAN", "program": "our DFT code", "energy_above_hull_meV_per_atom": 134, "magnetic_order": "antiferromagnetic", "kind_of_order_is_decided_in_this_method": false}, "notes_on_the_results": {"notes": ["Within 1.5 eV of the Fermi level the density of states, per eV and atom and averaged over about 0.1 eV, is highest (1.22) at +1.35 eV. Within 1.5 eV of the Fermi level it is lowest (0.46) at +0.15 eV.", "The remaining notes are on the crystal's structure and ground state.", "The magnetic order is undecided, since the lowest states are too close to rank with confidence."]}, "run_times": {"this_property": ["Our DFT code, r²SCAN single point with density of states (20 atoms, 275 k-points, 1,344-point k-mesh for the density of states, spin-polarised): 7.0 min on 16 vCPUs (Intel Xeon)."]}}